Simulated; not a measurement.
{"formula": "MnSO4·4H2O", "space_group": "P2_1/c", "property": "refractive index and optical absorption", "method": {"name": "r²SCAN+U+rVV10 by independent particles, moved to HSE06's gap, without excitons, local fields, phonons or spin–orbit coupling", "program": "dft", "known_error": "We have no test on magnets, and in our tests on 54 other crystals with direct gaps over 1.2 eV, it missed the refractive index measured below the gap by 3% on average."}, "notes": ["In a magnet one shift for all transitions is crude, and those within an ion's own shell, which colour many such crystals, are missing.", "The onsets share the error of HSE06's gap. We have no test on such salts of divalent manganese, and in our tests on ten ionic halides without moments, to which it gave 4 to 6 eV, HSE06 was 1.1 to 2.6 eV narrower than the measured band gap.", "The remaining notes are on the crystal's structure and ground state.", "In our tests on oxides of divalent Mn or Ni, the gap in r²SCAN with a U was mostly too narrow, by up to 1.8 eV.", "r²SCAN+U+rVV10 can choose the wrong magnetic order, or give one to a crystal that really has none."], "caution": "The crystal's structure or ground state is in some doubt; see the notes after the results.", "structure": {"cell": {"a": 5.823, "b": 13.711, "c": 9.819, "beta": 125.92}, "sites": [["Mn", "4e", 0.1517, 0.103, 0.2161], ["H", "4e", -0.0429, 0.235, 0.7845], ["H", "4e", 0.0979, 0.0872, 0.4792], ["H", "4e", 0.1311, 0.1902, 0.7235], ["H", "4e", 0.1346, 0.5197, 0.1674], ["H", "4e", 0.4202, 0.1034, 0.0499], ["H", "4e", 0.3577, 0.597, 0.9399], ["H", "4e", 0.33, 0.6833, 0.0348], ["H", "4e", 0.4791, 0.1976, 0.1549], ["S", "4e", 0.3833, 0.6094, 0.6779], ["O", "4e", 0.0171, 0.5774, 0.1422], ["O", "4e", 0.0241, 0.2479, 0.7156], ["O", "4e", 0.2464, 0.5523, 0.7411], ["O", "4e", 0.2788, 0.5743, 0.5079], ["O", "4e", 0.3187, 0.7136, 0.675], ["O", "4e", 0.3039, 0.0943, 0.7077], ["O", "4e", 0.3342, 0.1488, 0.0835], ["O", "4e", 0.4285, 0.6224, 0.0512]], "relaxed_in": "r²SCAN+U+rVV10 (U = 1.7 eV on Mn)", "starting_structure": "a measured one from the Crystallography Open Database"}, "values": {"refractive_index_at_long_wavelengths": 1.54, "electronic_permittivity": 2.38, "refractive_index_at_589_nm": 1.55, "refractive_index_at_589_nm_by_polarisation": {"nearly perpendicular to the bc plane": 1.54, "along b": 1.56, "at 5° from c": 1.56}, "birefringence_at_long_wavelengths": 0.014, "birefringence_at_589_nm": 0.014, "abbe_number": 79, "onset_of_direct_absorption_at_1_per_μm_eV": 6.71, "onset_above_band_gap_eV": 1.17, "onset_of_direct_absorption_at_10_per_μm_eV": 8.43, "direct_absorption_at_589_nm_per_μm": 0, "efficiency_of_an_ideal_solar_cell_0.5_μm_thick_by_direct_absorption_percent": 0.0}, "measured": ["Measured: refractive index 1.518 (at 589 nm).", "Measured: refractive index 1.508 (monoclinic, single value listed)."], "ground_state": {"method": "r²SCAN+U+rVV10", "program": "dft", "energy_above_hull_meV_per_atom": 1, "magnetic_order": "antiferromagnetic", "kind_of_order_is_decided_in_this_method": false}, "notes_on_the_results": {"notes": ["Every transition is moved up by 1.24 eV, which makes the least direct gap 5.55 eV, as in HSE06. That is also its band gap.", "The transition across r²SCAN+U+rVV10's least direct gap, at Γ, is forbidden or nearly so: its Kane energy 2|p|²/m is under 0.01 eV. No transition at that point up to 3.0 eV higher has a mean Kane energy of 1 eV.", "Direct absorption that is under 1 per μm, but can still matter in a thick piece, begins at the least direct gap of 5.55 eV.", "Some polarisation reaches 1 per μm at 6.70 eV, and at 6.87 eV all of them do, a spread of 0.17 eV. The first polarisation lies nearly perpendicular to the ab plane and the last along b, 90° apart.", "Up to 13 eV, the mean ε₂, smoothed by 0.1 eV, has a peak of 2.7 at 11.2 eV.", "The remaining notes are on the crystal's structure and ground state.", "The magnetic order is undecided, since the lowest states are too close to rank with confidence.", "The gap depends on the order: in r²SCAN+U+rVV10 and on the same k-points, another state, with a net moment of 2.5 μB per formula unit, has a gap that is 0.09 eV narrower."]}, "run_times": {"this_property": ["HSE06 single point with band energies (72 atoms, 12 k-points, bands at 6 k-points, spin-polarised): 2.2 min on 32 vCPUs (Intel Xeon).", "r²SCAN+U+rVV10 single point with independent-particle optics (72 atoms, 60 k-points, 30-point k-mesh for the optics, 336 bands, k·p interpolation between the k-points, spin-polarised): 8.1 min on 16 vCPUs (Intel Xeon).", "r²SCAN+U+rVV10 single point with independent-particle optics (72 atoms, 60 k-points, 1 k-point for the optics, 125 empty bands, spin-polarised): 2.0 min on 16 vCPUs (AMD EPYC).", "Together these used 3.9 vCPU-hours."]}}